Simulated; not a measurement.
{"formula": "Nb2AlC", "space_group": "P6_3/mmc", "property": "the optical frequencies, with the atoms that move in each", "method": {"name": "lattice dynamics at Γ, starting from the crystal as relaxed in vdW-DF2", "program": "VASP 6.6.1", "run_in": "vdW-DF2", "as_run": ["VASP calculated the vibrations at Γ from displacements in vdW-DF2, for the relaxed crystal."], "in_general": "The harmonic frequencies at the zone centre of the primitive cell are calculated in the ground state's own method and magnetic order, for a metal or an insulator. They leave out the longitudinal shift, anharmonicity and the rest of the zone, so they can't show that a crystal is stable. Against 15 or more crystals' measurements, r²SCAN's and HSE06's highest frequency was typically 2 or 3% off, more if soft. Our DFT code gives the force constants, or VASP the forces on displaced atoms, from which our own scripts take them. The scripts impose the crystal's symmetry and the acoustic sum rule, and find the modes."}, "notes": ["VASP calculated the vibrations at Γ from displacements in vdW-DF2, for the relaxed crystal."], "structure": {"cell": {"a": 3.176, "c": 14.069}, "sites": [["Nb", "4f", "1/3", "2/3", 0.5903], ["Al", "2c", "1/3", "2/3", 0.25], ["C", "2a", 0, 0, 0]], "relaxed_in": "vdW-DF2", "starting_structure": "a calculated one from the Materials Project"}, "values": {"lowest_optical_vibration_at_Γ_in_cm⁻¹": 79, "highest_vibration_at_Γ_without_the_longitudinal_shift_in_cm⁻¹": 573}, "notes_on_the_results": {"notes": ["Optical vibrations at Γ in cm⁻¹, each with the element that has the largest share of its kinetic energy: 79 (×2, 95% Nb), 118 (95% Nb), 131 (×2, 62% Nb), 156 (×2, 100% Nb), 171 (×2, 88% Al), 177 (×2, 62% Al), 199 (82% Nb), 234 (100% Nb), 324 (82% Al), 334 (88% Al), 547 (94% C), 549 (95% C), 573 (×2, 95% C), 573 (×2, 94% C).", "Each element's frequency in cm⁻¹, if one of its atoms moved in every primitive cell, all in step, with the other atoms held, as a root mean square over sites and directions: Nb 171, Al 222 and C 549. That leaves out the forces between an atom and its own copies, the nearest 3.2 Å away, so an atom that moved alone could be far faster. The root mean square of all the frequencies at Γ, with the three acoustic ones as zero, is 320 cm⁻¹."]}, "run_times": {"this_calculation": ["VASP, vdW-DF2 forces in one displaced cell for Γ phonons, 5 runs (8 atoms, 1,024 k-points): 3.7 to 6.5 min each on 16 vCPUs, summing to 27 min."]}}